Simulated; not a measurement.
{"formula": "CsLaSnI6", "space_group": "P312", "property": "phonon spectrum", "method": {"name": "harmonic phonons by finite displacements in r²SCAN+rVV10", "program": "Our DFT code for the forces and phonopy 4.13 for the interpolation, with our own scripts for the force constants and sums", "known_error": "In our tests of r²SCAN, 11 of 136 crystals with a measured structure had an imaginary mode, and in 7 crystals whose lowest mode was at 20i to 73i cm⁻¹, VASP's lay within 9 cm⁻¹ of it."}, "notes": ["The force constants are from frozen waves at 4 distinct wavevectors, on a superlattice that is at least 15 Å across.", "The LO–TO splitting is from Born charges and ε∞ found by perturbation theory in our DFT code with r²SCAN.", "The optical frequencies at Γ are without the shift of the longitudinal modes.", "The zone's boundary is listed only where a wave doubles the cell.", "The dispersion's lines are in the reciprocal axes of the conventional cell, and run from Γ up to the wave that doubles the primitive cell. A point with * is interpolated, which is least sure for the lowest branches, and can make a real mode imaginary. At ζ = 0 the longitudinal modes have their shift for that direction.", "A negative frequency is an imaginary one.", "The values leave out spin–orbit coupling.", "The remaining notes are on the crystal's structure and ground state.", "The gap of a halide in r²SCAN+rVV10 is typically 25 to 35% too narrow, by our tests.", "With spin–orbit coupling a gap in r²SCAN+rVV10 is usually too narrow, so it needn't be nearer the real one than the gap without."], "caution": "Some of these results are doubtful; see the notes after them.", "values": {"has_imaginary_modes": true, "most_imaginary_frequency_cm-1": -11, "most_imaginary_at": "Γ", "highest_frequency_cm-1": 159, "optical_frequencies_at_gamma_cm-1": [-11, 28, 28, 33, 34, 34, 36, 52, 52, 64, 65, 65, 79, 79, 84, 85, 85, 91, 97, 97, 110, 134, 134, 145], "highest_longitudinal_frequency_at_gamma_cm-1": 159, "frequencies_at_zone_boundary_cm-1": {"L": [-10, 17, 18, 18, 25, 26, 27, 33, 40, 42, 44, 54, 62, 64, 66, 76, 81, 83, 85, 91, 93, 102, 108, 112, 137, 140, 141], "M": [-8, -5, 18, 23, 23, 26, 29, 34, 38, 42, 44, 51, 60, 60, 73, 76, 81, 84, 85, 90, 94, 103, 108, 118, 135, 139, 150], "A": [15, 16, 16, 19, 19, 19, 36, 39, 39, 40, 40, 40, 55, 73, 73, 82, 82, 83, 83, 87, 94, 97, 97, 111, 132, 132, 159]}, "dispersion_cm-1": {"(ζ, 0, 0)": {"ζ = 0": [-11, 0, 0, 0, 28, 28, 33, 34, 34, 36, 52, 53, 64, 65, 66, 79, 82, 84, 85, 90, 91, 97, 110, 116, 134, 145, 152], "ζ = 1/4*": [-10, 10, 15, 22, 26, 29, 30, 31, 36, 36, 48, 49, 61, 65, 70, 79, 81, 83, 86, 89, 93, 100, 108, 118, 135, 142, 151], "ζ = 1/2": [-8, -5, 18, 23, 23, 26, 29, 34, 38, 42, 44, 51, 60, 60, 73, 76, 81, 84, 85, 90, 94, 103, 108, 118, 135, 139, 150]}, "(ζ, ζ, 0)": {"ζ = 0": [-11, 0, 0, 0, 28, 28, 33, 34, 34, 36, 52, 53, 64, 65, 66, 79, 82, 84, 85, 90, 91, 97, 110, 116, 134, 145, 152], "ζ = 1/3*": [-3, 6, 16, 19, 19, 21, 34, 35, 37, 47, 48, 49, 63, 64, 66, 74, 80, 82, 88, 95, 97, 103, 105, 113, 136, 143, 146], "ζ = 1/2": [-8, -5, 18, 23, 23, 26, 29, 34, 38, 42, 44, 51, 60, 60, 73, 76, 81, 84, 85, 90, 94, 103, 108, 118, 135, 139, 150]}, "(0, 0, ζ)": {"ζ = 0": [-8, 0, 0, 0, 28, 28, 33, 34, 34, 36, 52, 52, 65, 65, 69, 79, 79, 85, 85, 87, 91, 97, 97, 110, 134, 134, 159], "ζ = 1/4*": [7, 10, 10, 16, 22, 24, 34, 36, 37, 38, 46, 46, 63, 69, 70, 80, 80, 84, 85, 87, 93, 97, 98, 110, 133, 134, 159], "ζ = 1/2": [15, 16, 16, 19, 19, 19, 36, 39, 39, 40, 40, 40, 55, 73, 73, 82, 82, 83, 83, 87, 94, 97, 97, 111, 132, 132, 159]}}, "density_of_states": {"bin_width_cm-1": 10, "percent_of_modes": [3, 8, 11, 10, 7, 5, 7, 7, 11, 7, 7, 4, 0, 6, 4, 1], "percent_imaginary": 1.8}, "mean_frequency_cm-1": null, "zero_point_energy_meV_per_atom": null, "vibrational_entropy_J_per_K_mol_atoms": null, "isochoric_heat_capacity_J_per_K_mol_atoms": null}, "structure": {"cell": {"a": 8.246, "c": 7.785}, "sites": [["Cs", "1a", 0, 0, 0], ["La", "1d", "1/3", "2/3", 0.5], ["Sn", "1f", "2/3", "1/3", 0.5], ["I", "6l", -0.0007, 0.3846, 0.2604]], "relaxed_in": "r²SCAN+rVV10", "starting_structure": "a calculated one from the Alexandria database"}, "ground_state": {"method": "r²SCAN+rVV10", "program": "our DFT code", "energy_above_hull_meV_per_atom": 66, "magnetic_order": "none"}, "notes_on_the_results": {"notes": ["There are imaginary modes at 3 of the 4 wavevectors that were calculated. The lowest calculated mode is 11i cm⁻¹ at Γ. It has 74% of its kinetic energy on I and 25% on Cs. Cs moves furthest. So the crystal would probably distort at 0 K, unless zero-point motion prevents it. Heat can make such a structure stable, which harmonic phonons can't show.", "The sums over the modes don't count as values, since they need every mode to be real. With every imaginary mode, which is 1.8% of all, taken as a real one of the same size, the sums over the zone give a mean frequency of 66 cm⁻¹, a zero-point energy of 12.3 meV per atom, and at 298 K an entropy of 60.0 and a heat capacity of 24.7 J/(K·mol of atoms). The lowest gap in the spectrum runs from 118 to 132 cm⁻¹."]}, "run_times": {"this_property": ["Our DFT code, r²SCAN+rVV10 single point, 13 runs (9 atoms, 48 k-points): 34 to 44 s each on 4 vCPUs (Intel Xeon), summing to 9.0 min.", "Our DFT code, r²SCAN+rVV10 single point, 34 runs (18 atoms, 24 k-points): 13 to 57 s each on 16 vCPUs, summing to 17 min.", "Our DFT code, r²SCAN DFPT permittivity and Born charges with their ground state (9 atoms, 4×4×4 k-mesh, further k-points of its own for the field's response): 20 s on 16 vCPUs (Intel Xeon).", "phonopy, phonon spectrum and thermal properties from given force constants (9 atoms): 2 s on 4 vCPUs (AMD EPYC).", "phonopy, phonon density of states from given force constants (9 atoms): 2 s on 4 vCPUs (AMD EPYC).", "phonopy, phonon dispersion from given force constants (9 atoms): 2 s on 4 vCPUs (AMD EPYC).", "Together these used 5.3 vCPU-hours."]}}